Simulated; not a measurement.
{"formula": "MnAg2Au", "space_group": "Pmm2", "property": "Mössbauer parameters", "of": {"nucleus": "197Au"}, "method": {"name": "r²SCAN", "program": "dft", "known_error": "Those of linear gold(I) were 11 to 38% too small, and those of square-planar gold(III) up to 1.9 mm/s off, most of all where the measured one is near zero. These runs use the DFT code's usual PAW data, as the ground state did."}, "notes": ["The hyperfine field rests on the calculated magnetic order, leaves out its orbital and dipolar parts, which can be as large, and isn't given as a value. It has hardly been tested at this nucleus, and may be several times off.", "Spin–orbit coupling is left out, which can move the gradients at and beside Au. In our tests it moved some heavy elements' by next to nothing, and Bi's in Bi₂Se₃ by over half.", "The gradients are those of the magnetic state, whose order, uneven filling of the orbitals or slight distortion can give a site a gradient or an asymmetry that the structure's symmetry forbids.", "The line was fitted to shifts from −1.47 to +2.45 mm/s, so one outside that range may be further off.", "The remaining notes are on the crystal's structure and ground state.", "r²SCAN can give a metal moments that are too large, or that the real one lacks, and can choose the wrong order."], "values": {"sites": {"Au": {"isomer_shift_mm_per_s": null, "quadrupole_splitting_mm_per_s": -0.71, "Vzz_1e21_V_per_m2": -6.63, "asymmetry": 0.31, "Vzz_axis": "along c (towards a neighbouring Ag)", "contact_hyperfine_field_T": null}}}, "structure": {"cell": {"a": 3.143, "b": 3.57, "c": 6.066}, "sites": [["Mn", "1a", 0, 0, 0], ["Ag", "1a", 0, 0, 0.4933], ["Ag", "1d", 0.5, 0.5, 0.7445], ["Au", "1d", 0.5, 0.5, 0.2249]], "relaxed_in": "r²SCAN", "starting_structure": "a calculated one from the Alexandria database"}, "ground_state": {"method": "r²SCAN", "program": "dft", "energy_above_hull_meV_per_atom": 82, "magnetic_order": "antiferromagnetic"}, "notes_on_the_results": {"notes": ["The parameters are for atoms at rest. Velocities are for the γ ray of 77.3 keV. The splitting has the sign of eQVzz, for the ground level's tabulated quadrupole moment Q of +547 mb (Stone, IAEA, INDC(NDS)-0833, 2021).", "At Au the isomer shift comes out as +2.99 mm/s.", "At Au the calculation gives a contact hyperfine field of size 170.8 T.", "By Löwdin's projections in the DFT code, Au's d orbitals hold 9.75 electrons, and dxy + dx²−y² − (dxz + dyz)/2 − dz² is 0.00, with z along the axis of Vzz. These counts move charge from anions to cations, so they compare only between sites with like neighbours, and to about 0.03 electron. A positive imbalance makes Vzz more positive, but uneven p orbitals, which aren't counted, often outweigh it.", "The isomer shift is against a source in Pt, from the density at the nucleus by a straight line that is fitted to the measured shifts of 12 sites. It misses those by nearly a fifth of their range, so the shift isn't given as a value."]}, "run_times": {"this_property": ["r²SCAN single point with electric field gradients (8 atoms, 2,850 k-points, spin-polarised): 1.8 min on 16 vCPUs (Intel Xeon).", "r²SCAN single point with electric field gradients on a coarser k-mesh as a check (8 atoms, 1,408 k-points, spin-polarised): 58 s on 16 vCPUs (Intel Xeon).", "r²SCAN single point (8 atoms, 1,560 k-points, spin-polarised): 89 s on 16 vCPUs (Intel Xeon).", "Together these used 68 vCPU-minutes."]}}